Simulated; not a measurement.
{"material": "amorphous Si₅₇Ge₂₀Y₁₃B₁₀ oxide", "family": "silicate glasses and oxynitrides", "design": {"base": "Si", "second": "Ge", "second_percent": 20, "third": "B", "third_percent": 10, "fourth": "Y", "fourth_percent": 13, "nitrogen": 0}, "nominal_atomic_percent": {"B": 3.47, "Ge": 6.93, "O": 65.34, "Si": 19.76, "Y": 4.51}, "method": "One cell of this glass, which learned potentials quenched from the melt and DFT then relaxed. One cell's values scatter about the glass's. Springs kept the hot anions from pairing. So fast a quench leaves more disorder than a real glass has, and the composition may really crystallise or unmix. VASP then calculated the cells in r²SCAN+rVV10 at one k-point, without spin. A cell counts as relaxed if no force is over 0.15 eV/Å. A learned potential proposes how the ions follow a strain or a field, and directions in which it slides are pinned. That can leave one cell's modulus a fifth too high. The moduli are Voigt's averages, an upper bound. Neighbours are counted within 1.32 times the cation's usual distance to its three nearest anions, and their means are over the cations. The mean bond length averages each kind of bond's median. The formation energy is from the elements' crystals and molecules, whose runs had their own cutoff and k-meshes, with no correction. The electrons' responses are plain r²SCAN's. The spectrum is of independent electrons on a finer mesh, with the empty bands raised by HSE06's shift. Tauc's line is fitted where α is 30,000 to 200,000 per cm, and no gap is given where it ends well below the cells' lowest transitions. The index is at 633 nm, from ε∞ in a finite field, with that spectrum's dispersion.", "check_against_measurements": {"summary": "Against measurements on dense films and bulk glasses of oxides and oxynitrides, this method's mean error, and its root-mean-square error in a change, were: density 1% low and 5% (45 cases); Young's modulus 18% low and 21% (29 cases); index 1% high and 3% (34 cases); dielectric constant κ 3% low and 37% (76 cases); Tauc gap 13% low and 23% (31 cases, and 1 with no value). Over amorphous materials of all sorts, they were 1% high and 2% for 50 bond lengths, and 1% high and 13% for 53 coordination numbers. No formation energy or thermal conductivity was compared.", "properties": {"density": {"bar": "met", "least_change_taken_as_resolved": "12%"}, "Young's modulus": {"bar": "missed, with an error in a change of 21% (23% among films), against a bar of 11% and 64% for predicting no change", "least_change_taken_as_resolved": "26%"}, "refractive index": {"bar": "missed, with an error in a change of 4.1% among films, against a bar of 3.5% and 19% for predicting no change", "least_change_taken_as_resolved": "7%"}, "dielectric constant κ": {"bar": "missed, with an error in a change of 37% (45% among films), against a bar of 15% and 90% for predicting no change", "least_change_taken_as_resolved": "57%"}, "Tauc gap": {"bar": "missed, with an error in a change of 23%, against a bar of 9% and 39% for predicting no change", "least_change_taken_as_resolved": "26%"}, "mean bond length": {"bar": "missed, with an error in a change of 2.7% among films, against a bar of 2% and 22% for predicting no change", "least_change_taken_as_resolved": "4%"}, "mean coordination number": {"bar": "missed, with an error in a change of 13% (15% among films), against a bar of 10% and 69% for predicting no change", "least_change_taken_as_resolved": "17%"}}}, "atoms_in_the_cell": {"B": 4, "Ge": 7, "O": 66, "Si": 20, "Y": 4}, "density_g_per_cm3": 2.974, "youngs_modulus_gpa": 56.504, "mean_coordination": 4.2, "mean_bond_length_angstrom": 1.747, "formation_energy_ev_per_atom": -2.746, "bulk_modulus_gpa": 28.501, "shear_modulus_gpa": 24.155, "failures": [], "structure_from_the_learned_potential": {"cubic_cell_side_angstrom": 11.298, "positions_angstrom": {"B": [[2.443, 10.403, 1.301], [6.429, 6.534, 5.037], [3.471, 9.776, 3.691], [2.837, 5.253, 6.102]], "Ge": [[7.314, 6.345, 2.315], [0.857, 10.155, 3.617], [9.63, 8.188, 8.305], [0.116, 1.769, 3.455], [2.691, 6.214, 3.595], [1.696, 0.007, 7.916], [7.327, 0.194, 6.182]], "O": [[1.104, 0.523, 4.174], [8.16, 7.584, 1.463], [2.084, 1.612, 8.434], [1.156, 10.058, 1.89], [5.65, 7.37, 9.906], [10.633, 9.434, 3.769], [5.617, 6.176, 1.917], [3.445, 7.503, 2.719], [3.271, 8.401, 9.292], [9.573, 9.94, 8.191], [5.555, 3.372, 2.002], [6.048, 0.478, 7.397], [4.637, 9.616, 4.386], [3.79, 3.342, 9.175], [8.449, 10.155, 0.117], [4.204, 10.832, 9.415], [8.034, 2.989, 8.518], [0.539, 1.939, 1.768], [10.98, 8.071, 0.487], [2.477, 0.388, 0.719], [5.504, 8.629, 1.263], [6.116, 7.468, 6.033], [5.701, 5.394, 5.108], [0.389, 3.327, 4.132], [8.118, 1.46, 10.612], [4.632, 3.082, 4.404], [8.101, 10.687, 2.757], [5.451, 9.301, 7.623], [1.163, 3.933, 9.072], [0.969, 5.93, 3.728], [11.214, 5.72, 10.54], [3.381, 4.8, 2.897], [3.631, 5.932, 9.018], [2.305, 9.35, 4.35], [7.423, 9.75, 5.958], [3.125, 6.451, 5.363], [9.174, 7.363, 9.945], [0.188, 0.052, 7.032], [10.035, 1.179, 8.89], [8.91, 0.707, 6.649], [7.723, 8.179, 8.173], [10.021, 3.403, 10.18], [2.836, 10.471, 6.929], [6.183, 0.225, 0.671], [3.785, 4.674, 6.857], [3.685, 6.838, 0.211], [11.294, 7.932, 9.003], [3.502, 10.396, 2.482], [2.113, 2.682, 11.062], [5.944, 4.683, 8.456], [9.726, 7.229, 6.821], [1.593, 10.448, 9.442], [10.334, 5.132, 5.442], [10.364, 4.992, 8.109], [6.785, 10.548, 9.611], [6.381, 3.159, 6.456], [8.089, 5.103, 6.897], [9.78, 1.274, 3.776], [3.125, 2.347, 2.259], [7.314, 6.835, 4.043], [1.619, 4.692, 5.952], [2.931, 9.505, 0.285], [7.825, 1.993, 2.232], [7.889, 4.736, 1.846], [7.139, 0.889, 4.578], [7.213, 3.648, 4.056]], "Si": [[4.086, 7.15, 9.965], [4.169, 3.393, 2.857], [2.977, 9.845, 10.014], [5.952, 3.787, 5.039], [7.154, 3.987, 7.632], [6.823, 8.623, 6.944], [10.797, 7.29, 10.437], [5.553, 10.704, 8.547], [10.011, 0.096, 7.688], [11.024, 4.503, 9.503], [2.049, 1.846, 1.134], [2.272, 2.827, 9.46], [7.417, 0.044, 10.985], [4.554, 7.334, 1.479], [9.64, 5.618, 6.827], [9.048, 2.264, 9.565], [8.286, 0.871, 3.342], [4.326, 4.633, 8.395], [7.125, 3.429, 2.452], [0.46, 4.772, 4.795]], "Y": [[3.686, 8.76, 6.206], [7.318, 8.309, 10.665], [9.743, 9.213, 1.781], [5.846, 10.403, 2.399]]}}, "structure_relaxed_by_dft": {"cubic_cell_side_angstrom": 11.213, "positions_angstrom": {"B": [[2.418, 10.251, 1.356], [6.357, 6.475, 4.997], [3.44, 9.569, 3.729], [2.815, 5.137, 6.034]], "Ge": [[7.278, 6.29, 2.274], [0.839, 10.019, 3.696], [9.588, 8.163, 8.201], [0.126, 1.698, 3.457], [2.682, 6.164, 3.553], [1.681, 0.069, 7.84], [7.218, 0.242, 6.151]], "O": [[1.14, 0.487, 4.207], [8.144, 7.531, 1.437], [2.238, 1.646, 8.291], [1.112, 9.959, 1.952], [5.584, 7.437, 9.76], [10.517, 9.31, 3.829], [5.592, 6.088, 1.823], [3.427, 7.433, 2.639], [3.164, 8.406, 9.167], [9.521, 9.913, 8.119], [5.536, 3.291, 1.962], [5.937, 0.521, 7.361], [4.594, 9.407, 4.434], [3.767, 3.454, 9.235], [8.411, 10.11, 0.122], [4.135, 10.785, 9.397], [7.981, 3.013, 8.483], [0.492, 1.809, 1.749], [10.98, 8.073, 0.45], [2.492, 0.316, 0.747], [5.475, 8.541, 1.209], [6.054, 7.394, 6.011], [5.64, 5.326, 5.058], [0.394, 3.298, 4.021], [8.019, 1.509, 10.592], [4.606, 2.994, 4.356], [8.064, 10.559, 2.764], [5.392, 9.252, 7.591], [1.137, 3.881, 8.95], [0.955, 5.899, 3.674], [0.008, 5.722, 10.437], [3.39, 4.756, 2.866], [3.617, 6.029, 8.722], [2.261, 9.14, 4.381], [7.343, 9.712, 5.909], [3.119, 6.353, 5.328], [9.17, 7.343, 9.845], [0.17, 0.188, 6.964], [9.954, 1.209, 8.885], [8.789, 0.786, 6.636], [7.688, 8.139, 8.099], [9.941, 3.445, 10.157], [2.775, 10.373, 6.877], [6.131, 0.207, 0.764], [3.747, 4.498, 6.769], [3.655, 6.734, 0.112], [0.066, 7.916, 8.865], [3.469, 10.218, 2.524], [2.024, 2.584, 10.951], [5.908, 4.697, 8.374], [9.689, 7.213, 6.708], [1.517, 10.48, 9.404], [10.227, 5.068, 5.362], [10.266, 4.997, 8.044], [6.717, 10.522, 9.568], [6.363, 3.105, 6.408], [8.012, 5.106, 6.81], [9.713, 1.21, 3.843], [3.059, 2.321, 2.233], [7.23, 6.799, 3.995], [1.582, 4.615, 5.883], [2.841, 9.35, 0.302], [7.851, 1.958, 2.201], [7.874, 4.686, 1.802], [7.031, 0.879, 4.518], [7.183, 3.607, 4.011]], "Si": [[4.03, 7.163, 9.797], [4.145, 3.331, 2.814], [2.884, 9.821, 9.972], [5.914, 3.723, 4.989], [7.111, 3.98, 7.565], [6.753, 8.574, 6.891], [10.799, 7.288, 10.316], [5.474, 10.653, 8.515], [9.917, 0.172, 7.643], [10.948, 4.503, 9.424], [2.005, 1.77, 1.119], [2.274, 2.825, 9.38], [7.347, 0.075, 10.957], [4.52, 7.243, 1.391], [9.564, 5.603, 6.739], [8.97, 2.298, 9.554], [8.234, 0.836, 3.335], [4.296, 4.634, 8.294], [7.111, 3.376, 2.405], [0.439, 4.724, 4.717]], "Y": [[3.584, 8.589, 6.309], [7.296, 8.266, 10.578], [9.735, 9.161, 1.776], [5.818, 10.242, 2.469]]}}, "run_times": ["melt and quench on the learned potential PET-MAD-S 1.6 (with VASP's single points, to correct its pressure), 6 runs (101 atoms): 5,992 to 9,638 s each on 4 vCPUs (AMD EPYC).", "r²SCAN+rVV10 relaxation in VASP, 6 runs (101 atoms): 306 to 2,700 s each on 16 vCPUs (AMD EPYC).", "r²SCAN response to a field in VASP, 4 runs (101 atoms): 1,033 to 2,033 s each on 16 vCPUs (AMD EPYC, Intel Xeon).", "r²SCAN response to a field in VASP (again, by damped steps, as the Born charges had missed their sum rule), 3 runs (101 atoms): 2,103 to 2,533 s each on 16 vCPUs (AMD EPYC).", "r²SCAN+rVV10 force constants in VASP, 4 runs (101 atoms): 723 to 1,238 s each on 16 vCPUs (AMD EPYC).", "r²SCAN+rVV10 elastic constants in VASP, 6 runs (101 atoms): 1,068 to 3,556 s each on 16 vCPUs (AMD EPYC).", "HSE06 levels in VASP, 4 runs (101 atoms): 182 to 276 s each on 16 vCPUs (AMD EPYC).", "r²SCAN optical spectrum in VASP, 4 runs (101 atoms): 666 to 1,011 s each on 16 vCPUs (AMD EPYC, Intel Xeon)."]}